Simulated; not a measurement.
{"formula": "Sr2GaAl7", "space_group": "P-4m2", "property": "Bader charges", "method": {"name": "r²SCAN, with Bader's analysis of the density", "program": "our DFT code", "known_error": "In our tests on over 100 crystals, our DFT code's and VASP's mean charges of an element differed by 0.01 e in the median, and by about 0.3 e at most, in perchlorates, where our DFT code's match a calculation with all the electrons."}, "notes": ["Sites are numbered by element in the order of the structure's list, and are given only where an element's atoms differ by 0.05 e or more.", "A Bader charge is not an oxidation state: in a salt it's usually smaller, and in an alloy it also counts how the atoms share the space.", "Our own script averages the atoms' charges, and gives any maximum of the density on a bond between two like atoms of a non-metal or metalloid to those atoms.", "Electrons between the atoms, as in an electride, count as an atom's unless the density has a maximum there."], "structure": {"cell": {"a": 4.457, "c": 11.13}, "sites": [["Sr", "2g", 0, 0.5, 0.247], ["Ga", "1a", 0, 0, 0], ["Al", "1b", 0.5, 0.5, 0], ["Al", "1c", 0.5, 0.5, 0.5], ["Al", "1d", 0, 0, 0.5], ["Al", "2g", 0, 0.5, 0.6346], ["Al", "2g", 0, 0.5, 0.8697]], "relaxed_in": "r²SCAN", "starting_structure": "a calculated one from the Alexandria database"}, "values": {"mean_charges_e": {"Sr": 1.34, "Ga": -1.14, "Al": -0.22}, "charges_of_unlike_sites_e": {"Al1": -0.16, "Al2": -0.13, "Al3": -0.12, "Al4": -0.55, "Al5": -0.02}, "mean_basin_volumes_Å3": {"Sr": 19.8, "Ga": 26.7, "Al": 22.1}}, "ground_state": {"method": "r²SCAN", "program": "our DFT code", "energy_above_hull_meV_per_atom": 23, "magnetic_order": "none"}, "run_times": {"this_property": ["Our DFT code, r²SCAN single point with Bader charges (10 atoms, 384 k-points): 21 s on 4 vCPUs (AMD EPYC)."]}}